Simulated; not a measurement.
{"formula": "LiSrSb", "space_group": "Pnma", "property": "phonon spectrum", "method": {"name": "harmonic phonons by finite displacements in r²SCAN+rVV10", "program": "The DFT code for the forces and phonopy 4.13 for the interpolation, with our own scripts for the force constants and sums", "known_error": "In our tests of r²SCAN on insulators without moments, the highest optical frequency at Γ, without any longitudinal shift, was typically 1.3% from the measured one (91 crystals) and the entropy at 298 K 1.2% (62), with nine in ten within about 6 and 4%, but one soft polar mode was 30% too low."}, "notes": ["The force constants are from frozen waves at 8 distinct wavevectors, on a superlattice that is at least 9 Å across.", "The LO–TO splitting is from Born charges and ε∞ found by perturbation theory with r²SCAN.", "The optical frequencies at Γ are without the shift of the longitudinal modes.", "On a superlattice under 10 Å across the displacements may be off by 5% or more, since it has few of the long waves on which they rest.", "The sums over the modes are given whether or not the crystal survives to each temperature, and leave out anharmonicity and thermal expansion.", "An instability between the calculated wavevectors could be missed, as could a weak one to a uniform strain.", "The Debye temperature is that of a Debye spectrum with the same mean frequency, and can lie far from the usual one, which rests on the sound waves.", "The dispersion's lines are in the reciprocal axes of the conventional cell, and run from Γ up to the wave that doubles the primitive cell. A point with * is interpolated, which is least sure for the lowest branches, and can make a real mode imaginary. At ζ = 0 the longitudinal modes have their shift for that direction. On a superlattice under 10 Å across, a low mode with * can be off by half or more, as one was in our test of HfVGe.", "Wavevectors q are in the reciprocal axes of the conventional cell.", "The values leave out spin–orbit coupling.", "The remaining notes are on the crystal's structure and ground state.", "Without spin–orbit coupling, a narrow gap in r²SCAN+rVV10 of a compound of Sb, Te, Hg or Tl can be too wide as well as too narrow.", "With spin–orbit coupling a gap in r²SCAN+rVV10 is usually too narrow, so it needn't be nearer the real one than the gap without."], "structure": {"cell": {"a": 8.026, "b": 4.814, "c": 8.43}, "sites": [["Li", "4c", 0.1588, 0.25, 0.0757], ["Sr", "4c", 0.0033, 0.25, 0.7079], ["Sb", "4c", 0.2767, 0.25, 0.4067]], "relaxed_in": "r²SCAN+rVV10", "starting_structure": "a measured one from the Crystallography Open Database"}, "values": {"has_imaginary_modes": false, "highest_frequency_cm-1": 351, "optical_frequencies_at_gamma_cm-1": [64, 80, 82, 85, 86, 89, 89, 96, 97, 97, 102, 106, 107, 111, 115, 115, 119, 121, 122, 128, 141, 222, 223, 231, 243, 322, 329, 330, 330, 334, 335, 337, 338], "highest_longitudinal_frequency_at_gamma_cm-1": 349, "frequencies_at_zone_boundary_cm-1": {"q = (0, 0, 1/2)": [46, 46, 53, 53, 67, 67, 83, 83, 93, 93, 97, 97, 97, 97, 105, 105, 114, 114, 118, 118, 130, 130, 141, 141, 223, 223, 232, 232, 330, 330, 331, 331, 332, 332, 341, 341], "q = (1/2, 0, 0)": [47, 47, 53, 53, 74, 74, 78, 78, 86, 86, 93, 93, 105, 105, 106, 106, 114, 114, 115, 115, 119, 119, 150, 150, 227, 227, 246, 246, 325, 325, 330, 330, 334, 334, 342, 342], "q = (1/2, 0, 1/2)": [55, 55, 61, 61, 66, 66, 74, 74, 89, 89, 98, 98, 108, 108, 109, 109, 111, 111, 116, 116, 126, 126, 133, 133, 233, 233, 233, 233, 331, 331, 332, 332, 332, 332, 339, 339], "q = (0, 1/2, 1/2)": [70, 70, 73, 73, 80, 80, 84, 84, 92, 92, 95, 95, 101, 101, 105, 105, 117, 117, 122, 122, 126, 126, 130, 130, 223, 223, 235, 235, 320, 320, 321, 321, 342, 342, 351, 351], "q = (0, 1/2, 0)": [70, 70, 79, 79, 81, 81, 84, 84, 91, 91, 94, 94, 103, 103, 112, 112, 115, 115, 118, 118, 123, 123, 130, 130, 225, 225, 231, 231, 322, 322, 323, 323, 342, 342, 343, 343], "q = (1/2, 1/2, 1/2)": [72, 72, 72, 72, 83, 83, 83, 83, 95, 95, 95, 95, 100, 100, 100, 100, 120, 120, 120, 120, 123, 123, 123, 123, 236, 236, 236, 236, 321, 321, 321, 321, 348, 348, 348, 348], "q = (1/2, 1/2, 0)": [73, 73, 73, 73, 80, 80, 80, 80, 97, 97, 97, 97, 107, 107, 107, 107, 118, 118, 118, 118, 121, 121, 121, 121, 234, 234, 234, 234, 322, 322, 322, 322, 343, 343, 343, 343]}, "dispersion_cm-1": {"(ζ, 0, 0)": {"ζ = 0": [0, 0, 0, 64, 80, 82, 85, 86, 89, 89, 96, 97, 97, 102, 107, 110, 111, 115, 115, 121, 122, 128, 141, 150, 223, 231, 240, 243, 322, 329, 330, 330, 334, 335, 337, 338], "ζ = 1/4*": [26, 28, 41, 60, 73, 77, 79, 83, 87, 91, 100, 100, 101, 101, 107, 107, 110, 111, 116, 119, 119, 125, 146, 150, 224, 229, 243, 245, 323, 328, 329, 330, 334, 335, 339, 341], "ζ = 1/2": [47, 47, 53, 53, 74, 74, 78, 78, 86, 86, 93, 93, 105, 105, 106, 106, 114, 114, 115, 115, 119, 119, 150, 150, 227, 227, 246, 246, 325, 325, 330, 330, 334, 334, 342, 342]}, "(0, ζ, 0)": {"ζ = 0": [0, 0, 0, 64, 80, 82, 85, 86, 89, 89, 96, 97, 97, 102, 106, 107, 111, 115, 115, 119, 122, 128, 141, 153, 222, 223, 231, 243, 322, 329, 330, 330, 334, 337, 338, 349], "ζ = 1/4*": [46, 48, 65, 72, 79, 84, 84, 86, 90, 93, 96, 97, 98, 100, 104, 108, 112, 116, 118, 118, 121, 123, 138, 145, 223, 226, 229, 238, 321, 326, 328, 331, 336, 337, 339, 347], "ζ = 1/2": [70, 70, 79, 79, 81, 81, 84, 84, 91, 91, 94, 94, 103, 103, 112, 112, 115, 115, 118, 118, 123, 123, 130, 130, 225, 225, 231, 231, 322, 322, 323, 323, 342, 342, 343, 343]}, "(0, 0, ζ)": {"ζ = 0": [0, 0, 0, 64, 80, 82, 85, 89, 89, 90, 96, 97, 97, 102, 106, 107, 111, 115, 119, 121, 122, 128, 140, 148, 222, 223, 231, 245, 322, 329, 330, 334, 335, 337, 338, 342], "ζ = 1/4*": [25, 28, 34, 70, 71, 72, 81, 90, 92, 93, 94, 96, 100, 100, 101, 108, 114, 114, 115, 121, 126, 132, 138, 146, 221, 226, 228, 241, 325, 330, 330, 333, 334, 335, 340, 342], "ζ = 1/2": [46, 46, 53, 53, 67, 67, 83, 83, 93, 93, 97, 97, 97, 97, 105, 105, 114, 114, 118, 118, 130, 130, 141, 141, 223, 223, 232, 232, 330, 330, 331, 331, 332, 332, 341, 341]}}, "density_of_states": {"bin_width_cm-1": 20, "percent_of_modes": [0, 1, 3, 12, 18, 21, 10, 1, 0, 0, 0, 10, 1, 0, 0, 0, 16, 7]}, "mean_frequency_cm-1": 165, "mean_frequency_by_element_cm-1": {"Li": 293, "Sr": 104, "Sb": 97}, "debye_temperature_of_the_mean_frequency_K": 316, "widest_gap_cm-1": 73, "branch_groups": [{"branches": 24, "range_cm-1": [0, 153], "kinetic_energy_percent": {"Sb": 50, "Sr": 49}}, {"branches": 4, "range_cm-1": [221, 247], "kinetic_energy_percent": {"Li": 95}}, {"branches": 8, "range_cm-1": [320, 351], "kinetic_energy_percent": {"Li": 97}}], "zero_point_energy_meV_per_atom": 30.6, "vibrational_free_energy_meV_per_atom": {"50 K": 30, "100 K": 25, "200 K": 3, "298 K": -29, "600 K": -171, "1000 K": -418}, "vibrational_entropy_J_per_K_mol_atoms": {"50 K": 4.8, "100 K": 13.7, "200 K": 27.0, "298 K": 36.0, "600 K": 52.8, "1000 K": 65.5}, "isochoric_heat_capacity_J_per_K_mol_atoms": {"50 K": 9.3, "100 K": 16.3, "200 K": 21.6, "298 K": 23.3, "600 K": 24.5, "1000 K": 24.8}, "isochoric_specific_heat_at_298_K_J_per_g_K": 0.323, "mean_on_site_force_constant_N_per_m": {"Li": 37, "Sr": 63, "Sb": 74}, "rms_displacement_along_one_axis_at_298_K_Å": {"Li": 0.141, "Sr": 0.105, "Sb": 0.095}, "rms_displacement_along_one_axis_at_0_K_Å": {"Li": 0.095, "Sr": 0.045, "Sb": 0.04}, "rms_displacement_by_axis_at_298_K_Å": {"Li": {"a": 0.167, "b": 0.124, "c": 0.128}, "Sr": {"a": 0.099, "b": 0.104, "c": 0.112}, "Sb": {"a": 0.098, "b": 0.089, "c": 0.099}}}, "ground_state": {"method": "r²SCAN+rVV10", "program": "dft", "energy_above_hull_meV_per_atom": 0, "magnetic_order": "none"}, "notes_on_the_results": {"notes": ["The zone's boundary is listed only where a wave doubles the cell. The softest mode there has 54% of its kinetic energy on Sb and 44% on Sr, and moves the atoms mostly along a."]}, "run_times": {"this_property": ["r²SCAN+rVV10 single point (12 atoms, 64 k-points): 18 s on 4 vCPUs (AMD EPYC).", "r²SCAN+rVV10 single point, 50 runs: from 8 s (12 atoms, 64 k-points) to 27 s (24 atoms, 32 k-points) on 16 vCPUs (AMD EPYC), summing to 13 min.", "r²SCAN DFPT permittivity and Born charges with their ground state (12 atoms, 72 k-points, further k-points of its own for the field's response): 43 s on 16 vCPUs (AMD EPYC).", "phonopy, phonon spectrum and thermal properties from given force constants (12 atoms): 3 s on 4 vCPUs (AMD EPYC).", "phonopy, phonon density of states from given force constants (12 atoms): 2 s on 4 vCPUs (AMD EPYC).", "phonopy, phonon dispersion from given force constants (12 atoms): 2 s on 4 vCPUs (AMD EPYC).", "Together these used 3.7 vCPU-hours."]}}